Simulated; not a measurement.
{"formula": "Rb2Li2PdO4", "space_group": "C2/m", "property": "orbital make-up of the electronic states", "method": {"name": "r²SCAN, with Löwdin's projections of the states", "program": "our DFT code", "known_error": "In our tests on 61 crystals, our DFT code and VASP agreed within 0.05 eV on a centre and 1 point on a share nine times in ten, but another choice of orbitals often changes a share by 10 to 60% of itself, and typically moves a centre by 0.1 eV, or by 0.3 for an early metal's d and 0.7 for a metal's p."}, "notes": ["Our DFT code projects the states on free atoms' orbitals, made orthogonal by Löwdin's method, and our own script averages over energy, so counts and shares are approximate.", "A shell's centre is the mean energy of the middle 80% of its filled states, over all its element's atoms, and its marks are the means around their 10% and 90% points. Its count includes its share of the bonds, so a formally empty shell has one too.", "What a shell has below the lowest energy that is counted, as in the 2s bands of N, O and F, is left out, so its count can be short.", "Energies are from the valence-band top, and states are counted down to −12 eV, or −17 for Rb 4p. A shell may have gaps between its marks, so its centre is a mean and needn't be a level. Weight in a distant band can pull a mark far out, and the centre too.", "The shares of the highest filled and the lowest empty state are means over any states that are degenerate with them. Those within 0.3 eV can differ, since a flatter band nearby can outweigh that state.", "The rest of the states lies in shells that aren't named, such as most elements' outer s, or in no orbital, as between the atoms. Most metals' empty p shells aren't projected on, so their neighbours' counts and shares take in part of that weight.", "These states are calculated without spin–orbit coupling, which would split Rb 4p.", "The remaining notes are on the crystal's structure and ground state.", "In our tests on compounds of Rh, Ir, Pd, Pt or Au with oxygen or a halogen, the gap in r²SCAN was typically 30 to 50% narrower than HSE06's, which may itself be too wide."], "structure": {"cell": {"a": 12.049, "b": 3.283, "c": 6.175, "beta": 108.02}, "sites": [["Rb", "4i", 0.1386, 0, 0.557], ["Li", "4i", 0.3236, 0, 1.0004], ["Pd", "2a", 0, 0, 0], ["O", "4i", 0.1809, 0, 0.1338], ["O", "4i", 0.4836, 0, 0.1957]], "relaxed_in": "r²SCAN", "starting_structure": "a calculated one from the Alexandria database"}, "values": {"filled_shells": {"Rb 4p": {"electrons_per_atom": 5.9, "centre_eV": -10.5, "lower_mark_eV": -11.4, "upper_mark_eV": -9.8}, "Pd 4d": {"electrons_per_atom": 8.0, "centre_eV": -3.48, "lower_mark_eV": -5.2, "upper_mark_eV": -0.6}, "O 2p": {"electrons_per_atom": 5.1, "centre_eV": -1.99, "lower_mark_eV": -4.6, "upper_mark_eV": -0.4}}, "shares_within_0.3_eV_of_the_valence_band_top_percent": {"O 2p": 73, "Pd 4d": 23, "the rest": 4}, "shares_within_0.3_eV_of_the_conduction_band_bottom_percent": {"O 2p": 49, "Pd 4d": 43, "the rest": 9}, "shares_of_the_highest_filled_state_percent": {"O 2p": 70, "Pd 4d": 25, "the rest": 4}, "shares_of_the_lowest_empty_state_percent": {"O 2p": 47, "Pd 4d": 43, "the rest": 10}}, "ground_state": {"method": "r²SCAN", "program": "our DFT code", "energy_above_hull_meV_per_atom": 4, "magnetic_order": "none"}, "notes_on_the_results": {"notes": ["The highest energy at which Rb 4p holds most of the states is −9.57 eV, and the next band begins 3.85 eV above that."]}, "run_times": {"this_property": ["Our DFT code, r²SCAN single point with density of states (9 atoms, 320 k-points, 3,240-point k-mesh for the density of states): 30 s on 16 vCPUs (Intel Xeon)."]}}